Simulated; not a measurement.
{"step": "SiClN(C(CH3)(NCH3))(CH3)* → SiN(C(CH3)(NCH3))(CH3)* + Cl*", "face": "CoSi₂(110)", "about": "Part of a network of reactions for the thermal atomic layer deposition of CoSi2 on itself. The slab was cut from the crystal at rev-vdW-DF2's lattice (a = 5.349 Å), and is 7.6 Å thick, with its lowest 60% of atoms held and Co and Si outermost. In rev-vdW-DF2 its surface energy is 16% above that of the lowest face that was tried, (111), at chemical potentials midway between those of the film's equilibria with its two neighbouring solids. In rev-vdW-DF2's tests of this slab with Cl, CO and an adatom, a finer k-mesh than the energies' moved an energy of adsorption by up to 0.03 eV (1.8%), a wider cell (where the site was the same) by 0.02 eV (1.3%), and more held layers by 0.03 eV (1.8%), where the percentages are of those energies' mean size.", "method": "Plane-wave PAW DFT in our DFT code. rev-vdW-DF2 made the structures and vibrations, from starts that learned potentials proposed, and r²SCAN+rVV10, optB88-vdW and RPBE are single points on those structures. optB88-vdW is close kin to rev-vdW-DF2, so their agreement shows little, and RPBE has no dispersion, so it binds large fragments too weakly. A star marks what is adsorbed. Each fragment is alone in its cell on a clean face, where a film that grows is crowded and rough. Energies are electronic, with no zero-point energy unless they say so. The slab is Co30Si60, with its lowest 54 atoms held, in a cell of 1.21 nm² by 25 Å, with a dipole correction. Its k-mesh is 2×2 shifted for structures and 3×3 shifted for energies, which are extrapolated from a Gaussian smearing of 0.2 eV. Each energy had a search for lower electronic states. rev-vdW-DF2's also tested for a magnet, and the other methods have spin only where it found one. Wavenumbers are with the slab held still, so by the reduced mass the stretch of a bond to one of its atoms is too low, by up to about half where that atom is much the lighter. Reactants and products are each at their lowest found, and apart, from runs that aren't among those timed here. Atoms count as bonded within 1.22 times the sum of their covalent radii plus 0.1 Å, and hollows of different stacking aren't told apart.", "search": "The learned potential PET-MAD began 18 scans and 40 guesses with the bonds half made, and refined the lowest, which it also tried at 24 other places. Another learned potential climbed from 32 copies of the lowest tops. DFT tried 3 of the lowest paths, and a lower one may exist. Moves between sites and conformers are taken to be faster than the step. One calculator jumped between all these structures, which is the likely cause of any warning on its trajectory's energy.", "known_errors": ["Against 15 barriers of small molecules on Ru, Rh, Ir and NiAl, derived from measurements (three are those of functionals that match molecular beams, one of them RPBE), the mean absolute error was 0.41 eV (46% of the mean size) in rev-vdW-DF2, 0.50 (55%) in r²SCAN+rVV10, 0.35 (39%) in optB88-vdW and 0.16 (18%) in RPBE. On average rev-vdW-DF2 put the 7 from the gas 0.56 eV (77%) too low, the 5 splittings on the surface 0.29 eV (31%) too low and the 3 recombinations 0.28 eV (22%) too high. In rev-vdW-DF2, 29 differences between them of over 0.2 eV (0.87 on average) were 58% off, and 86% had the right sign. So rev-vdW-DF2 missed our pass mark (0.2 eV and 25%, with differences under 50% off and 85% right in sign). RPBE met it. Trends between faces are barely tested. No measured case had a halogen, a precursor or a large ligand, or was on Mo or a silicide.", "A random 162 steps were searched again on PET-MAD alone, about three times as hard and from another seed. In rev-vdW-DF2 its top was over 0.1 eV lower (about 14% of a typical barrier) in 24, and that much higher in 11. Only 10 of the lower ones were converged saddles that lead to the products, and those were at most 0.5 eV lower.", "As a test of the program alone, VASP made r²SCAN+rVV10 single points on the same structures for 1099 steps of smaller fragments without spin. Its barriers differed from our DFT code's by a mean 0.004 eV (0.6% of their mean size), and by at most 0.03."], "outcome": "The top is a saddle that was converged on DFT's forces, with a negative curvature along its mode. DFT relaxations from its two sides gave the structures before and after it. Those could stop at 0.05 eV/Å, so either may be a shelf and no true minimum. The saddle's mode hardly changes the reacting Si–Cl distance, so it's mainly another motion, such as a turn, a slide or an approach to the slab.", "top_above_the_reactants_eV": {"r²SCAN+rVV10": 1.04, "optB88-vdW": 0.93, "RPBE": 1.11}, "reaction_energy_eV": {"rev-vdW-DF2": -0.29, "r²SCAN+rVV10": -0.45, "optB88-vdW": -0.1, "RPBE": -0.72, "range": "0.62 eV, 159% of their mean size (0.35 eV without RPBE)", "signs": "agree"}, "rates": {"about": "By transition-state theory, at kT/h over the highest in free energy of the top and the two sides, with no tunnelling, diffusion or count of equivalent paths. Where two fragments meet, a constant is per site, and is to be multiplied by both coverages. The adsorbate's atoms vibrate harmonically on a rigid slab, with imaginary modes and those under 50 cm⁻¹ raised to that, which understates the entropy of what is loosely bound.", "°C": [200, 300, 400], "forward": {"rev-vdW-DF2_zero_point_change_to_the_top_eV": -0.03, "rev-vdW-DF2_prefactor_over_the_top_at_300_°C_per_s": "2.9e+12", "log10_rate_constant_per_s": {"rev-vdW-DF2": [3.0, 4.7, 5.9], "r²SCAN+rVV10": [1.7, 3.6, 5.0], "optB88-vdW": [2.8, 4.5, 5.7], "RPBE": [0.9, 3.0, 4.4], "range": [2.1, 1.7, 1.5], "range_without_RPBE": [1.3, 1.1, 0.9]}}, "backward": {"rev-vdW-DF2_zero_point_change_to_the_top_eV": -0.05, "rev-vdW-DF2_prefactor_over_the_top_at_300_°C_per_s": "2.1e+11", "log10_rate_constant_per_s": {"rev-vdW-DF2": [-1.1, 1.0, 2.6], "r²SCAN+rVV10": [-4.0, -1.4, 0.5], "optB88-vdW": [0.8, 2.6, 3.9], "RPBE": [-7.7, -4.4, -2.1], "range": [8.5, 7.0, 6.0], "range_without_RPBE": [4.8, 4.0, 3.4]}}}, "in_rev-vdW-DF2": {"apart": {"SiClN(C(CH3)(NCH3))(CH3)*": "N to 1 Si; C to 1 Si; Si to 1 Co and 1 Si", "SiN(C(CH3)(NCH3))(CH3)*": "N to 1 Co; Si to 2 Co and 4 Si", "Cl*": "Cl to 1 Co and 1 Si"}, "along_the_path": {"before": {"eV_against_the_top_on_the_structures_mesh": -0.94, "parting_Si16–Cl17_Å": 2.08, "bonded": "N to 1 Si; C to 1 Si; Si to 1 Co and 1 Si"}, "top": {"eV_against_the_top_on_the_structures_mesh": 0.0, "parting_Si16–Cl17_Å": 3.31, "bonded": "N to 1 Si; C to 1 Si; Si to 1 Co and 2 Si; Cl to 1 Co"}, "after": {"eV_against_the_top_on_the_structures_mesh": -0.17, "parting_Si16–Cl17_Å": 3.56, "bonded": "N to 1 Si; C to 1 Si; Si to 1 Co and 2 Si; Cl to 1 Co and 1 Si"}}, "at_the_top": {"bonds_to_the_slab_Å": {"N5–Si(s)": [1.76], "C6–Si(s)": [2.02], "Si16–Co(s)": [2.15], "Si16–Si(s)": [2.35, 2.9], "Cl17–Co(s)": [2.25]}, "own_bonds_Å": {"C1–N5": 1.46, "N5–C6": 1.45, "C6–C7": 1.53, "C6–N11": 1.5, "N11–C12": 1.46, "N11–Si16": 1.7}, "bader_charge_e": -1.38, "bader_charges_e": {"C1": 0.32, "N5": -1.4, "C6": 0.1, "C7": 0.01, "N11": -1.42, "C12": 0.34, "Si16": 1.1, "Cl17": -0.54}, "work_function_eV": {"clean": 5.09, "with_it": 4.51}, "d_band_centre_of_the_bonded_atoms_when_clean_eV": -1.17, "largest_move_of_a_slab_atom_Å": 0.37, "wavenumbers_cm-1": "41i 71 85 88 127 158 188 200 225 230 239 248 266 268 276 310 322 361 458 479 654 706 826 860 1009 1033 1060 1082 1087 1103 1146 1180 1209 1346 1389 1394 1408 1422 1428 1432 1444 1457 2890 2904 2923 2946 2962 2974 2990 3004 3007", "structure_Å": "C1 0.00 0.00 2.65; H2 0.07 1.09 2.82; H3 -1.03 -0.22 2.32; H4 0.16 -0.51 3.62; N5 0.94 -0.45 1.62; C6 2.35 -0.44 1.91; C7 2.79 0.64 2.89; H8 3.89 0.66 2.96; H9 2.39 0.45 3.90; H10 2.45 1.63 2.57; N11 2.79 -1.79 2.39; C12 1.97 -2.51 3.36; H13 2.41 -3.50 3.55; H14 1.90 -1.97 4.32; H15 0.95 -2.67 2.96; Si16 4.25 -2.36 1.71; Cl17 6.78 -4.43 2.23; Si(s) 0.44 -0.97 0.02; Si(s) 3.23 -0.17 0.11; Co(s) 5.13 -1.50 -0.05; Si(s) 4.45 -3.89 -0.05; Co(s) 6.42 -5.09 0.11"}}, "run_times": ["a search for a fragment's poses with the learned potential PET-MAD (107 atoms): 1,512 s on 16 vCPUs (Intel Xeon).", "a search for a step's saddles with the learned potential PET-MAD (107 atoms): 2,246 s on 16 vCPUs (Intel Xeon).", "rev-vdW-DF2 search for a saddle and its ends in our DFT code, with the learned potential PET-MAD choosing the steps, 2 runs (107 atoms): 886 to 1,066 s each on 16 vCPUs (AMD EPYC, Intel Xeon).", "rev-vdW-DF2 relaxation of a slab in our DFT code (90 atoms): 25 s on 16 vCPUs (AMD EPYC).", "rev-vdW-DF2 single point on a slab in our DFT code, with a search for lower electronic states, 3 runs (90 to 107 atoms): 59 to 875 s each on 16 vCPUs (AMD EPYC, Intel Xeon).", "r²SCAN+rVV10 single point on a slab in our DFT code, with a search for lower electronic states, 2 runs (90 to 107 atoms): 132 to 236 s each on 16 vCPUs (AMD EPYC).", "optB88-vdW single point on a slab in our DFT code, with a search for lower electronic states, 2 runs (90 to 107 atoms): 102 to 154 s each on 16 vCPUs (Intel Xeon).", "RPBE single point on a slab in our DFT code, with a search for lower electronic states, 2 runs (90 to 107 atoms): 38 s each on 16 vCPUs (AMD EPYC).", "searches for saddles and their ends with a learned potential, and not DFT (107 atoms): 24 s on one shared H100.", "rev-vdW-DF2 force constants of an adsorbate by finite differences in our DFT code, 3 runs (107 atoms): 403 to 1,422 s each on 16 vCPUs (AMD EPYC, Intel Xeon)."]}